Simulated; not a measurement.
{"formula": "Y5Ge2Bi", "space_group": "I4/mcm", "property": "orbital make-up of the electronic states", "method": {"name": "r²SCAN, with Löwdin's projections of the states", "program": "our DFT code", "known_error": "In our tests on 61 crystals, our DFT code and VASP agreed within 0.05 eV on a centre and 1 point on a share nine times in ten, but another choice of orbitals often changes a share by 10 to 60% of itself, and typically moves a centre by 0.1 eV, or by 0.3 for an early metal's d and 0.7 for a metal's p."}, "notes": ["Our DFT code projects the states on free atoms' orbitals, made orthogonal by Löwdin's method, and our own script averages over energy, so counts and shares are approximate.", "A shell's centre is the mean energy of the middle 80% of its filled states, over all its element's atoms, and its marks are the means around their 10% and 90% points. Its count includes its share of the bonds, so a formally empty shell has one too.", "Energies are from the Fermi level, and states are counted down to −17 eV. A shell may have gaps between its marks, so its centre is a mean and needn't be a level. Weight in a distant band can pull a mark far out, and the centre too.", "Densities of states are of both spins, and are converged to about 5%, except beside narrow peaks and in dips. Those at the Fermi level are averaged over about 0.1 eV, so beside a steep edge they take in its tail.", "The rest of the states lies in shells that aren't named, such as most elements' outer s, or in no orbital, as between the atoms. Most metals' empty p shells aren't projected on, so their neighbours' counts and shares take in part of that weight.", "The d shell of Y is wide enough to take in part of the neighbours' states, so its weight in the filled states and at the Fermi level can be too high.", "These states are calculated without spin–orbit coupling, which would split Bi 6p."], "caution": "The crystal's structure or ground state is in some doubt; see the notes after the results.", "structure": {"cell": {"a": 7.917, "c": 13.659}, "sites": [["Y", "4c", 0, 0, 0], ["Y", "16l", 0.1544, 0.6544, 0.1397], ["Ge", "8h", 0.3486, 0.8486, 0], ["Bi", "4a", 0, 0, 0.25]], "relaxed_in": "r²SCAN", "starting_structure": "a calculated one from the Alexandria database"}, "values": {"filled_shells": {"Y 4d": {"electrons_per_atom": 2.0, "centre_eV": -1.85, "lower_mark_eV": null, "upper_mark_eV": -0.2}, "Ge 4s": {"electrons_per_atom": 1.4, "centre_eV": -8.49, "lower_mark_eV": -9.1, "upper_mark_eV": -6.8}, "Ge 4p": {"electrons_per_atom": 3.2, "centre_eV": -2.26, "lower_mark_eV": -3.8, "upper_mark_eV": -1.1}, "Bi 6s": {"electrons_per_atom": 1.6, "centre_eV": -11.48, "lower_mark_eV": -11.6, "upper_mark_eV": -10.8}, "Bi 6p": {"electrons_per_atom": 3.8, "centre_eV": -3.1, "lower_mark_eV": -4.1, "upper_mark_eV": -1.8}}, "states_at_the_fermi_level_per_eV_per_atom": 0.64, "mean_states_per_eV_per_atom_in_ranges_from_the_fermi_level": {"−1.5 to 0 eV": 0.5, "−0.3 to 0 eV": 0.77, "0 to 0.3 eV": 0.69, "0 to 1.5 eV": 0.74}, "shares_at_the_fermi_level_percent": {"Y 4d": 84, "Ge 4p": 6, "Bi 6p": 1, "the rest": 8}, "states_at_the_fermi_level_per_eV_per_atom_of_its_element": {"Y 4d": 0.86, "Ge 4s": 0.009, "Ge 4p": 0.16, "Bi 6s": 0.006, "Bi 6p": 0.063}}, "ground_state": {"method": "r²SCAN", "program": "our DFT code", "energy_above_hull_meV_per_atom": 36, "magnetic_order": "ferromagnetic"}, "notes_on_the_results": {"notes": ["Part of Y 4d lies far down, among the s bands, which pull its lower mark down to −6.0 eV, so that isn't given as a value.", "Within 1.5 eV of the Fermi level the density of states, per eV and atom and averaged over about 0.1 eV, is highest (1.01) at +0.50 eV. Within 1.5 eV of the Fermi level it is lowest (0.24) at −1.45 eV.", "The remaining notes are on the crystal's structure and ground state.", "DFT often gives a metal weak moments that the real one lacks, so this one's may not be real."]}, "run_times": {"this_property": ["Our DFT code, r²SCAN single point with density of states (16 atoms, 5×5×5 k-mesh, 10×10×10 k-mesh for the density of states, spin-polarised): 48 s on 16 vCPUs (AMD EPYC)."]}}